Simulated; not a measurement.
{"formula": "Pd7Pt3", "space_group": "C2/m", "property": "magnetic moments under pressure", "method": {"name": "r²SCAN, from cells of slightly less and more volume with the shape and atoms relaxed, at 0 K", "program": "dft", "known_error": "In our tests of r²SCAN on three strongly magnetic metals, the net moment's fall with pressure was within 12% of the measured one in two of them, but three times too small in YFe₂, and in 29 crystals whose d ln m/d ln V was 1 or more, another meta-GGA found no magnetic order in half, and typically differed by a factor of two in the rest."}, "notes": ["The values leave out spin–orbit coupling.", "The remaining notes are on the crystal's structure and ground state.", "The magnetic orders were compared without spin–orbit coupling, which is strong on Pt, and can change which is lowest."], "caution": "The crystal's structure or ground state is in some doubt; see the notes after the results.", "values": {"log_moment_slope_with_log_volume": 4.31, "hydrostatic_bulk_modulus_GPa": 204}, "structure": {"cell": {"a": 14.141, "b": 3.906, "c": 5.552, "beta": 101.36}, "sites": [["Pd", "2a", 0, 0, 0], ["Pd", "4i", 0.1997, 0, 0.5994], ["Pd", "4i", 0.3995, 0, 0.7009], ["Pd", "4i", 0.4004, 0, 0.2014], ["Pt", "2c", 0, 0, 0.5], ["Pt", "4i", 0.1999, 0, 0.0982]], "relaxed_in": "r²SCAN", "starting_structure": "a calculated one from the Alexandria database"}, "ground_state": {"method": "r²SCAN", "program": "dft", "energy_above_hull_meV_per_atom": 7, "magnetic_order": "ferromagnetic"}, "notes_on_the_results": {"notes": ["With 2% less and more volume (steps of 0.02 in ln V), and the shape and atoms relaxed, in the same magnetic order, the pressure changes by +4.31 and −3.86 GPa, which is a bulk modulus of 204 GPa. Each 1% of volume changes a by 0.33%, b by 0.30% and c by 0.36%, and the angles too.", "The integral of the spin density's size, which is 0.40 μB per atom, changes by −9.03% when squeezed and by +8.20% when stretched, so d ln m/d ln V is 4.31. The net moment changes by −0.321 and +0.289 μB per formula unit.", "The remaining notes are on the crystal's structure and ground state.", "DFT often gives a metal weak moments that the real one lacks, so this one's may not be real.", "Spin–orbit coupling takes the ground state's largest spin moment from 0.41 to 0.21 μB."]}, "run_times": {"this_property": ["r²SCAN relaxation in a fixed cell, 9 runs (10 atoms, 648 k-points, spin-polarised): from 21 s (2 steps) to 1.8 min (3 steps) on 16 vCPUs, summing to 9.7 min."]}}